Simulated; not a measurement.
{"material": "amorphous Y₅₅Zr₂₅Al₂₀ oxide", "family": "amorphous high-κ oxides", "design": {"base": "Y", "second": "Zr", "second_percent": 25, "third": "Al", "third_percent": 20, "fourth": null, "fourth_percent": 0, "nitrogen": 0}, "nominal_atomic_percent": {"Al": 7.62, "O": 61.9, "Y": 20.95, "Zr": 9.52}, "method": "One cell of this glass, which learned potentials quenched from the melt and DFT then relaxed. One cell's values scatter about the glass's. Springs kept the hot anions from pairing. So fast a quench leaves more disorder than a real glass has, and the composition may really crystallise or unmix. VASP then calculated the cells in r²SCAN+rVV10 at one k-point, without spin. A cell counts as relaxed if no force is over 0.15 eV/Å. A learned potential proposes how the ions follow a strain or a field, and directions in which it slides are pinned. That can leave one cell's modulus a fifth too high. The moduli are Voigt's averages, an upper bound. Neighbours are counted within 1.32 times the cation's usual distance to its three nearest anions, and their means are over the cations. The mean bond length averages each kind of bond's median. The formation energy is from the elements' crystals and molecules, whose runs had their own cutoff and k-meshes, with no correction. The electrons' responses are plain r²SCAN's. The spectrum is of independent electrons on a finer mesh, with the empty bands raised by HSE06's shift. Tauc's line is fitted where α is 30,000 to 200,000 per cm, and no gap is given where it ends well below the cells' lowest transitions. The index is at 633 nm, from ε∞ in a finite field, with that spectrum's dispersion.", "check_against_measurements": {"summary": "Against measurements on dense films and bulk glasses of oxides and oxynitrides, this method's mean error, and its root-mean-square error in a change, were: density 1% low and 5% (45 cases); Young's modulus 18% low and 21% (29 cases); index 1% high and 3% (34 cases); dielectric constant κ 3% low and 37% (76 cases); Tauc gap 13% low and 23% (31 cases, and 1 with no value). Over amorphous materials of all sorts, they were 1% high and 2% for 50 bond lengths, and 1% high and 13% for 53 coordination numbers. No formation energy or thermal conductivity was compared.", "properties": {"density": {"bar": "met", "least_change_taken_as_resolved": "12%"}, "Young's modulus": {"bar": "missed, with an error in a change of 21% (23% among films), against a bar of 11% and 64% for predicting no change", "least_change_taken_as_resolved": "26%"}, "refractive index": {"bar": "missed, with an error in a change of 4.1% among films, against a bar of 3.5% and 19% for predicting no change", "least_change_taken_as_resolved": "7%"}, "dielectric constant κ": {"bar": "missed, with an error in a change of 37% (45% among films), against a bar of 15% and 90% for predicting no change", "least_change_taken_as_resolved": "57%"}, "Tauc gap": {"bar": "missed, with an error in a change of 23%, against a bar of 9% and 39% for predicting no change", "least_change_taken_as_resolved": "26%"}, "mean bond length": {"bar": "missed, with an error in a change of 2.7% among films, against a bar of 2% and 22% for predicting no change", "least_change_taken_as_resolved": "4%"}, "mean coordination number": {"bar": "missed, with an error in a change of 13% (15% among films), against a bar of 10% and 69% for predicting no change", "least_change_taken_as_resolved": "17%"}}}, "atoms_in_the_cell": {"Al": 8, "O": 60, "Y": 20, "Zr": 9}, "density_g_per_cm3": 5.096, "youngs_modulus_gpa": 134.329, "mean_coordination": 6.189, "mean_bond_length_angstrom": 2.2, "formation_energy_ev_per_atom": -3.671, "bulk_modulus_gpa": 97.455, "shear_modulus_gpa": 52.874, "failures": [], "structure_from_the_learned_potential": {"cubic_cell_side_angstrom": 10.734, "positions_angstrom": {"Al": [[10.238, 8.566, 5.795], [10.06, 2.89, 10.136], [1.866, 9.5, 9.035], [7.123, 3.415, 10.283], [6.371, 8.202, 2.348], [7.709, 5.63, 8.824], [6.063, 3.321, 2.016], [4.549, 8.534, 8.521]], "O": [[7.644, 3.043, 4.636], [3.536, 2.652, 5.371], [6.271, 6.71, 9.193], [9.657, 10.375, 5.448], [9.901, 1.647, 0.612], [8.841, 6.812, 9.671], [6.95, 9.847, 6.709], [7.731, 3.132, 1.402], [6.323, 9.576, 1.08], [3.754, 4.808, 9.479], [10.715, 4.714, 1.792], [6.532, 1.745, 10.04], [5.446, 4.599, 3.043], [9.744, 2.337, 8.536], [8.636, 5.379, 2.927], [1.622, 9.391, 0.061], [3.237, 0.631, 10.228], [2.332, 0.4, 4.706], [2.807, 5.684, 6.897], [1.104, 3.227, 10.515], [0.359, 4.67, 7.614], [9.079, 0.837, 3.167], [3.228, 9.533, 7.791], [1.208, 9.093, 5.522], [10.194, 7.394, 1.699], [0.832, 2.243, 2.977], [8.6, 5.609, 7.298], [4.628, 7.732, 1.855], [1.383, 7.901, 8.369], [2.949, 5.561, 1.276], [0.534, 10.069, 2.863], [8.893, 9.564, 0.971], [0.466, 6.826, 6.07], [5.663, 9.619, 9.246], [6.667, 4.166, 8.681], [7.703, 1.644, 6.882], [1.812, 7.426, 2.916], [3.767, 7.819, 9.945], [4.736, 7.629, 7.054], [3.561, 8.111, 4.817], [9.675, 8.537, 7.47], [3.223, 10.385, 2.32], [7.321, 9.387, 3.496], [4.873, 1.541, 7.818], [7.231, 7.013, 1.207], [1.039, 0.139, 8.397], [10.317, 4.174, 4.846], [0.501, 1.907, 6.125], [2.15, 4.833, 3.797], [9.523, 7.864, 4.334], [6.029, 7.218, 3.941], [5.673, 4.781, 5.954], [8.236, 10.551, 9.287], [2.529, 2.91, 8.022], [5.835, 1.63, 2.356], [5.372, 0.481, 4.939], [0.601, 5.987, 9.917], [5.608, 3.962, 0.409], [3.121, 2.467, 1.518], [8.774, 4.288, 10.177]], "Y": [[0.006, 6.113, 3.811], [1.735, 3.947, 5.821], [2.684, 0.989, 7.004], [9.762, 0.241, 7.743], [7.574, 8.607, 10.129], [4.255, 9.676, 0.506], [3.933, 1.433, 3.456], [5.635, 8.907, 5.333], [7.748, 0.763, 1.024], [4.936, 6.114, 0.262], [1.385, 0.824, 0.869], [3.872, 6.286, 3.397], [4.898, 5.548, 7.726], [7.613, 0.584, 4.813], [9.368, 3.152, 2.939], [9.258, 3.504, 6.734], [7.051, 5.336, 4.401], [4.255, 2.471, 9.858], [5.624, 2.657, 6.03], [1.511, 7.301, 0.666]], "Zr": [[10.356, 6.67, 8.097], [2.388, 7.67, 6.588], [2.263, 9.227, 3.675], [9.357, 9.266, 2.804], [6.617, 0.444, 8.216], [1.868, 3.957, 1.943], [9.063, 5.931, 0.999], [1.794, 4.475, 9.038], [0.367, 0.85, 4.423]]}}, "structure_relaxed_by_dft": {"cubic_cell_side_angstrom": 10.715, "positions_angstrom": {"Al": [[10.199, 8.536, 5.766], [10.061, 2.894, 10.115], [1.852, 9.52, 9.032], [7.099, 3.374, 10.243], [6.376, 8.2, 2.346], [7.691, 5.571, 8.806], [6.095, 3.343, 2.027], [4.523, 8.502, 8.529]], "O": [[7.635, 3.072, 4.667], [3.526, 2.655, 5.372], [6.258, 6.637, 9.202], [9.628, 10.317, 5.401], [9.908, 1.658, 0.623], [8.816, 6.787, 9.631], [6.959, 9.824, 6.705], [7.743, 3.097, 1.378], [6.324, 9.568, 1.065], [3.752, 4.785, 9.49], [10.708, 4.703, 1.772], [6.474, 1.708, 10.047], [5.51, 4.66, 3.014], [9.704, 2.327, 8.531], [8.612, 5.351, 2.888], [1.576, 9.384, 0.068], [3.191, 0.588, 10.155], [2.332, 0.397, 4.716], [2.745, 5.667, 6.976], [1.117, 3.245, 10.486], [0.316, 4.664, 7.591], [9.092, 0.867, 3.176], [3.217, 9.499, 7.782], [1.191, 9.067, 5.492], [10.19, 7.384, 1.7], [0.878, 2.237, 2.967], [8.533, 5.599, 7.245], [4.634, 7.741, 1.891], [1.347, 7.912, 8.377], [2.974, 5.555, 1.305], [0.545, 10.048, 2.851], [8.907, 9.545, 0.956], [0.459, 6.821, 6.054], [5.66, 9.58, 9.223], [6.645, 4.093, 8.615], [7.686, 1.62, 6.859], [1.826, 7.414, 2.9], [3.747, 7.799, 9.959], [4.715, 7.595, 7.069], [3.554, 8.08, 4.835], [9.633, 8.513, 7.44], [3.21, 10.393, 2.308], [7.332, 9.402, 3.447], [4.861, 1.561, 7.804], [7.248, 7.026, 1.206], [1.022, 0.136, 8.318], [10.284, 4.201, 4.822], [0.424, 1.928, 6.092], [2.159, 4.824, 3.793], [9.464, 7.804, 4.327], [6.07, 7.236, 3.957], [5.585, 4.813, 5.879], [8.216, 10.555, 9.286], [2.496, 2.907, 7.997], [5.867, 1.662, 2.446], [5.337, 0.465, 4.956], [0.576, 5.968, 9.911], [5.622, 3.952, 0.409], [3.156, 2.463, 1.467], [8.727, 4.286, 10.124]], "Y": [[0.034, 6.108, 3.776], [1.709, 3.935, 5.804], [2.704, 0.985, 6.992], [9.718, 0.241, 7.706], [7.576, 8.591, 10.096], [4.257, 9.666, 0.517], [3.922, 1.45, 3.463], [5.625, 8.89, 5.361], [7.751, 0.749, 1.029], [4.945, 6.091, 0.302], [1.363, 0.8, 0.893], [3.908, 6.247, 3.432], [4.88, 5.515, 7.721], [7.583, 0.586, 4.776], [9.368, 3.152, 2.928], [9.226, 3.48, 6.711], [7.123, 5.387, 4.462], [4.203, 2.47, 9.87], [5.638, 2.682, 6.022], [1.548, 7.289, 0.645]], "Zr": [[10.312, 6.659, 8.074], [2.365, 7.668, 6.601], [2.282, 9.205, 3.675], [9.363, 9.218, 2.793], [6.586, 0.45, 8.213], [1.88, 3.942, 1.918], [9.064, 5.924, 0.976], [1.798, 4.503, 8.984], [0.364, 0.835, 4.415]]}}, "run_times": ["melt and quench on the learned potential PET-MAD-S 1.6 (with VASP's single points, to correct its pressure), 6 runs (97 to 100 atoms): 4,149 to 9,472 s each on 4 vCPUs (AMD EPYC, Intel Xeon).", "r²SCAN+rVV10 relaxation in VASP, 6 runs (97 to 100 atoms): 246 to 527 s each on 16 vCPUs (AMD EPYC, Intel Xeon).", "r²SCAN response to a field in VASP, 4 runs (97 to 100 atoms): 1,371 to 2,476 s each on 16 vCPUs (AMD EPYC, Intel Xeon).", "r²SCAN+rVV10 force constants in VASP, 4 runs (97 to 100 atoms): 572 to 914 s each on 16 vCPUs (AMD EPYC, Intel Xeon).", "r²SCAN+rVV10 elastic constants in VASP, 6 runs (97 to 100 atoms): 597 to 1,065 s each on 16 vCPUs (AMD EPYC, Intel Xeon).", "HSE06 levels in VASP, 4 runs (97 to 100 atoms): 303 to 348 s each on 16 vCPUs (AMD EPYC).", "r²SCAN optical spectrum in VASP, 4 runs (97 to 100 atoms): 469 to 873 s each on 16 vCPUs (AMD EPYC, Intel Xeon)."]}